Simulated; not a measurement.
{"formula": "LaSn", "space_group": "Cmcm", "property": "magnetic ground state among collinear orders", "method": {"name": "r²SCAN", "program": "dft", "known_error": "On metals with no moment on V to Ni or in an f shell in our tests, it told rightly whether a magnet has a net moment or is an antiferromagnet in 4 of 7, gave moments to 7 of 18 that have no magnetic order, and made weak magnets' moments several times too large. Its competing phases and elements may have used any of our builds. Put on one zero, their energies agreed within 0.13 meV per atom in nine of ten, but about one magnetic run in fifty ended in another state."}, "notes": ["The moments are spins alone, and a site's is that within a sphere whose radius is about 0.4 of its atom's shortest bond.", "A label such as La1 counts that element's sites, in the structure's order.", "The values leave out spin–orbit coupling.", "A crystal with this formula and space group has been made, but this one began from another, predicted structure, and needn't have the same arrangement of atoms."], "caution": "Some of these results are doubtful; see the notes after them.", "structure": {"cell": {"a": 4.825, "b": 14.626, "c": 7.297}, "sites": [["La", "4c", 0, 0.0453, 0.25], ["La", "4c", 0, 0.7762, 0.25], ["Sn", "8f", 0, 0.3967, 0.0448]], "relaxed_in": "r²SCAN", "starting_structure": "a calculated one from the Alexandria database"}, "values": {"magnetic_order": "antiferromagnetic", "kind_of_order_is_decided_in_this_method": true, "net_moment_μB_per_formula_unit": 0.0, "site_moments_μB": {"La1": [0.05, -0.05], "La2": [0.04, -0.04], "Sn": [0.01, -0.01]}, "list_of_orders": [{"order": "spins opposed in half of the La1–La1 pairs at 3.88 Å, all of the La1–La2 pairs at 3.94 Å and half of the La2–La2 pairs at 4.44 Å", "energy_meV_per_magnetic_atom": -1.7}, {"order": "parallel spins", "energy_meV_per_magnetic_atom": 0}, {"order": "spins opposed in half of the La1–La1 pairs at 3.88 Å, none of the La1–La2 pairs at 3.94 Å and half of the La2–La2 pairs at 4.44 Å", "energy_meV_per_magnetic_atom": 0.0}]}, "ground_state": {"method": "r²SCAN", "program": "dft", "energy_above_hull_meV_per_atom": 0}, "notes_on_the_results": {"notes": ["By their coarse meshes of k-points, the list's energies can be several meV off.", "Spins are opposed in all of the La1–La1 pairs at 3.88 Å and in all of the La1–La2 pairs at 3.94 Å. Each spin is spread over several atoms or lies between them. The spin density's absolute value adds up to 0.16 μB per formula unit, and the moments within atomic spheres, without their signs, to 0.05. The state that counts as parallel spins has a net moment of 0.11 μB per formula unit. DFT often gives a metal weak moments that the real one lacks, so this one's may not be real.", "This is the lowest state found from 14 collinear starts. The list's distances and energies, per La, are from rougher runs with fewer k-points, on the structure relaxed from parallel spins. The order that ends lowest has all of La1–La1 at 3.88 Å, all of La1–La2 at 3.94 Å and none of La2–La2 at 4.44 Å opposed. With the full k-points, and relaxed only where that promised a gain, this state lies 1.0 meV per La below parallel spins. Relaxing this order promised next to no gain, so its structure is the one to which the parallel start relaxed. Most of the moment lies outside the spheres of the atoms that count as magnetic, so these energies aren't couplings between those atoms' spins. The list leaves out the starts that lost their opposed spins, or that were compared only on other k-points, and some higher states. With the full k-points, the start that is lowest in the list ends 0.6 meV per La above this order, before either is relaxed. On the structure relaxed from parallel spins, this order lies 1.0 meV per La below them with the full k-points, and 1.2 below them with a finer mesh."]}}